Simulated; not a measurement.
{"series": "Guests put into the same voids of amorphous Ru₇₂B₂₈, in which only the guest changes", "guest": "In", "host": "amorphous Ru₇₂B₂₈", "what": "One extra In atom, put in turn into each cell's roomiest void and the roomiest that lies 4.5 Å or more from that, and the lowest way that was found out of the place in which it comes to rest. That can be the site of a host atom, which it has pushed away. These are single hops, often uphill or with neighbours moving too, and not a path across the film.", "method": "Plane-wave PAW DFT in our DFT code, in neutral cells at the host's own lattice, with a Gaussian smearing of 0.1 eV and no vibrational terms. r²SCAN relaxed the atoms to about 0.025 eV/Å, and ran climbing-image elastic bands to 0.06, at the one k-point (¼, ¼, ¼) and without the program's default test that a top has only one unstable direction. Its energies are single points with a search for lower electronic states, on a shifted 2×2×2 mesh, with a smooth cutoff centred on 510 eV, and are extrapolated to no smearing. PBEsol and RPBE have the same structures, scaled to the host's volume in that functional, with no relaxation or search of their own, so a very low barrier can come out negative. They start from r²SCAN's state, or for a foreign guest from V to Ni afresh, with a moment on it.", "search": "The learned potential PET-MAD-S 1.6 let the guest fall, up to six times, to any lower state that it found within 2 Å or behind a barrier under 0.3 eV. It then pulled it in up to 16 directions until it rested in a well 2 Å or more away, and relaxed up to six of those paths. r²SCAN ran up to four of the lowest. From r²SCAN's start, another learned potential then made bands to up to 32 points around the guest, and r²SCAN ran up to three of the lowest. Where r²SCAN met a lower start, both searches proposed again from there, for up to six rounds in all. r²SCAN's lowest band from the last start that moves the guest 1.8 Å or more is given, with any that ends in a well preferred. In 1 of the voids a like guest's result pointed to a much lower path or site, so its path, or its whole structure with this guest in its place, was tried too, with more rounds from any lower start. ", "definitions": "The solution energy is the cell's with the guest, less the host's and that of an atom of the guest's element. Where the host relaxed to a lower state once the guest was taken out, that state is the reference (host_settled_by_eV). The barrier is the path's top over its start, and the top over the element is the sum of those two. Any settling of the glass along the path counts in its top and end. An element's reference is its crystal, relaxed in each functional: body-centred tetragonal In. A rate is (kT/h) exp(−barrier/kT), with that prefactor assumed, for a guest that is already at the start. It ignores the hop back, and so is no rate of diffusion. Neighbours lie within 0.45 Å of the sum of the two covalent radii. Charges and volumes are Bader's, and are null where the program warned of unstable basins at or beside the guest, and for Be, whose charges proved erratic. Moments are Hirshfeld's, and in a host that is otherwise no magnet a small one on the cell alone may be an artefact. atoms_near lists those within 3.6 Å of the guest, by their x, y and z from it in Å. band is at the one k-point, and gives each image's distance of the guest from its start in Å, and its energy in eV. Of the other bands, an unfinished one was usually stopped as too high, so its top is no saddle, and one to no well ends under 0.05 eV below its top. band's_warnings are the program's own codes. estimated_change_at_a_relaxed_volume_eV comes from the pressures and the bulk modulus, and isn't included in any value.", "lab_check": "This missed its check. In 16 scored cases in Pd–Cu–Si and Fe–Ni–B glasses, the main method's mean barrier was on average 58% from the measured activation energy of diffusion (as tabulated by Faupel et al., Rev. Mod. Phys., 2003), and too low in all, where our mark was 25%. So these single hops' barriers and rates shouldn't be taken for those of long-range diffusion. Changes between guests in one glass were off by a mean of 0.84 eV, or 95% of their measured size, and 29 of the 45 over 0.3 eV had the right sign. No solution energy was checked.", "known_errors": "Sites differ, so in nitrides and carbides a case's mean solution energy has a standard error of about 0.24 eV (34% of its typical size), and its mean barrier one of 0.23 eV (18%). In other hosts those are 0.16 eV (26%) and 0.18 eV (16%). A missed path leaves a barrier too high, and a missed site leaves a solution energy too high and usually its barrier too low. A settling of the glass that no run exposed counts as binding, and leaves a solution energy too low. The later rounds of the search lowered the first round's top by over 0.1 eV in 161 of 791 voids. In 5% of hops the motion across the top is chiefly the host's, so the barrier of the guest's own step may differ. In 15 cases, a search twice as hard from another seed moved 90 solution energies by a mean of 0.24 eV (31% of their mean size): 22 down and 14 up by over 0.1 eV, and at worst by 2.0. It moved 88 barriers by a mean of 0.29 eV (22% of their mean size): 22 down and 24 up by over 0.1 eV, and at worst by 2.5. It moved those 15 cases' mean barriers by a mean of 0.16 eV (12% of their mean size). Going from the one k-point to the mesh moved 1309 barriers of voids and vacancies by a mean of 0.05 eV (5% of their mean size), and a 3×3×3 mesh then moved 16 voids' barriers by a mean of 0.02 eV (1% of their mean size). VASP's r²SCAN, on the same structures, differed from 23 barriers by a mean of 0.005 eV (0.5% of their mean size). The test of a top's order left 13 voids' barriers unchanged, 12 of them in metallic glasses. Three more, in trial cells of nitrides, gave no comparison, as the repeat found a lower start. No larger cell was tried.", "the_host": {"cells": "3 periodic cells with no surface, chosen from four or five for a low energy and no strong Bragg peak, though so small a cell can be partly ordered or demixed. Learned potentials quenched them from the melt (NEP89, under 1 GPa, at about 10, 40 and 600 K/ps). The learned PET-MAD-S 1.6 annealed each briefly and kept whichever of 270 or more local disturbances, swaps of unlike atoms among them, lowered it, and r²SCAN relaxed it to about zero stress. Such a glass can still settle further, and a deposited film can be more porous, less pure or crystalline.", "atoms_in_a_cell": {"B": 30, "Ru": 78}, "in_r²SCAN_without_spin": {"density_g_cm3": 10.73, "one_cell's_rough_bulk_modulus_GPa": 310, "states_at_the_Fermi_level_per_eV_and_atom": 0.76, "mean_Bader_charges_e": {"B": -0.12, "Ru": 0.05}}}, "over_the_voids": {"solution_energy_eV": {"count": 6, "mean": {"PBEsol": 1.48, "RPBE": 1.57}, "r²SCAN's_range": [0.72, 2.06], "r²SCAN's_standard_error": 0.19, "methods'_agreement_beyond_0.05_eV": {"on_each_member's_sign": {"agree": 6, "disagree": 0}, "on_each_pair's_order": {"agree": 15, "disagree": 0}}}, "barrier_eV": {"count": 6, "mean": {"r²SCAN": 1.99, "PBEsol": 2.22, "RPBE": 1.9}, "r²SCAN's_range": [3.01], "r²SCAN's_standard_error": 0.31, "methods'_agreement_beyond_0.05_eV": {"on_each_member's_sign": {"agree": 6, "disagree": 0}, "on_each_pair's_order": {"agree": 15, "disagree": 0}}}, "top_over_the_element_eV": {"count": 6, "mean": {"r²SCAN": 3.42, "PBEsol": 3.7, "RPBE": 3.47}, "r²SCAN's_range": [2.55, 4.09], "r²SCAN's_standard_error": 0.27, "methods'_agreement_beyond_0.05_eV": {"on_each_member's_sign": {"agree": 6, "disagree": 0}, "on_each_pair's_order": {"agree": 15, "disagree": 0}}}}, "voids": [{"cell": 1, "doubts": ["Some of these results are doubtful; see the notes after them."], "barrier_eV": {"PBEsol": 1.29, "RPBE": 1.03}, "end_over_start_eV": {"RPBE": -0.02}, "log10_of_the_hop's_rate_per_s": {"100 °C": {"r²SCAN": -0.6, "PBEsol": -4.5, "RPBE": -1.1, "spread": 3.9}, "400 °C": {"r²SCAN": 5.7, "PBEsol": 3.5, "RPBE": 5.4, "spread": 2.2}}, "in_r²SCAN": {"start's_distance_from_the_void_Å": 1.1, "at_the_start": {"neighbours": {"B": {"count": 1, "shortest_Å": 2.29, "mean_Å": 2.29}, "Ru": {"count": 10, "shortest_Å": 2.53, "mean_Å": 2.78}}, "charge_e": 0.51, "volume_Å³": 14.1, "moment_μB": 0.0, "atoms_near": "B 1.68 0.95 1.25; Ru 0.78 0.23 -2.40; Ru -0.94 -1.69 1.65; Ru -1.55 -1.21 -1.75; Ru 0.75 2.55 -0.21; Ru -0.85 1.41 2.11; Ru -2.82 0.29 0.16; Ru 2.74 -0.81 0.50; Ru 1.19 -2.58 -0.62; Ru -1.51 1.68 -1.93; Ru 1.20 -0.27 2.91; B 2.10 -1.45 -2.21; B 2.24 2.11 -1.66; B -0.44 -3.44 0.51"}, "host_atoms_displaced_over_1_Å_at_the_start": {"B": 1, "Ru": 2}, "rise_in_the_cell's_pressure_on_insertion_GPa": 5.0, "estimated_change_at_a_relaxed_volume_eV": {"solution_energy": -0.31, "barrier": -0.22}, "at_the_top": {"neighbours": {"B": {"count": 1, "shortest_Å": 2.67, "mean_Å": 2.67}, "Ru": {"count": 9, "shortest_Å": 2.55, "mean_Å": 2.76}}, "charge_e": 0.65, "volume_Å³": 14.5, "moment_μB": 0.0}, "moving_most_across_the_top": "B, 4.5 Å from the guest", "at_the_end": {"neighbours": {"Ru": {"count": 10, "shortest_Å": 2.57, "mean_Å": 2.8}}, "charge_e": 0.7, "volume_Å³": 14.1, "moment_μB": 0.0}, "jump_Å": 2.52, "neighbours_left_behind": 6, "other_atoms_that_moved_over_1_Å": ["Ru 2.1", "B 2.0", "Ru 1.2", "Ru 1.2", "B 1.1", "Ru 1.1"], "band": [[0.0, 0.0], [0.1, 0.2], [0.6, 0.53], [0.8, 0.56], [1.2, 0.7], [1.6, 0.96], [1.8, 0.66], [1.9, 0.71], [2.1, 0.72], [2.3, 0.27], [2.5, 0.03]], "other_bands'_tops_eV": ["1.76 (unfinished)", "2.41 (unfinished)", "2.92 (unfinished)"], "moved_with_spin": false, "rise_in_the_cell's_pressure_from_start_to_top_GPa": 1.48}, "notes_on_the_results": {"doubts": ["The motion across the top is chiefly that of other atoms, so the barrier of the hopping atom's own step may differ."]}}, {"cell": 1, "solution_energy_eV": {"r²SCAN": 1.52, "PBEsol": 1.7, "RPBE": 1.72}, "barrier_eV": {"r²SCAN": 1.87, "PBEsol": 2.01, "RPBE": 1.74}, "top_over_the_element_eV": {"r²SCAN": 3.39, "PBEsol": 3.7, "RPBE": 3.46}, "end_over_start_eV": {"r²SCAN": 0.85, "PBEsol": 0.75, "RPBE": 0.87}, "log10_of_the_hop's_rate_per_s": {"100 °C": {"r²SCAN": -12.3, "PBEsol": -14.2, "RPBE": -10.6, "spread": 3.6}, "400 °C": {"r²SCAN": -0.8, "PBEsol": -1.9, "RPBE": 0.1, "spread": 2.0}}, "in_r²SCAN": {"start's_distance_from_the_void_Å": 1.1, "at_the_start": {"neighbours": {"B": {"count": 1, "shortest_Å": 2.6, "mean_Å": 2.6}, "Ru": {"count": 10, "shortest_Å": 2.58, "mean_Å": 2.84}}, "charge_e": 0.73, "volume_Å³": 14.0, "moment_μB": 0.0}, "host_atoms_displaced_over_1_Å_at_the_start": {"B": 1, "Ru": 1}, "rise_in_the_cell's_pressure_on_insertion_GPa": 5.17, "estimated_change_at_a_relaxed_volume_eV": {"solution_energy": -0.33, "barrier": -0.18}, "at_the_top": {"neighbours": {"B": {"count": 2, "shortest_Å": 2.43, "mean_Å": 2.48}, "Ru": {"count": 11, "shortest_Å": 2.5, "mean_Å": 2.9}}, "charge_e": 0.72, "volume_Å³": 14.0, "moment_μB": 0.0, "atoms_near": "B -1.42 1.95 -0.31; Ru 1.92 -0.37 -1.56; Ru -2.42 -0.67 0.38; B 1.92 -0.41 1.61; Ru 0.07 1.78 -2.03; Ru -1.18 1.50 1.91; Ru 1.58 -2.14 0.52; Ru -0.11 -1.37 2.47; Ru -0.88 -2.99 0.44; Ru 2.57 1.71 0.62; Ru 0.30 3.15 0.28; Ru -2.38 0.64 -2.01; Ru 1.12 0.89 2.96; Ru 0.45 -2.82 -1.79; B -2.51 -0.05 2.39"}, "moving_most_across_the_top": "the guest", "at_the_end": {"neighbours": {"B": {"count": 1, "shortest_Å": 2.7, "mean_Å": 2.7}, "Ru": {"count": 10, "shortest_Å": 2.57, "mean_Å": 2.7}}, "charge_e": 0.69, "volume_Å³": 12.9, "moment_μB": 0.0}, "jump_Å": 3.3, "neighbours_left_behind": 7, "other_atoms_that_moved_over_1_Å": ["B 2.5", "Ru 1.4"], "band": [[0.0, 0.0], [0.2, 0.21], [0.8, 1.69], [0.9, 1.66], [2.4, 1.75], [3.2, 0.87], [3.3, 0.91]], "band's_warnings": ["neb_end_point"], "other_bands'_tops_eV": ["2.04", "2.18 (unfinished)", "2.75 (unfinished)"], "moved_with_spin": false, "rise_in_the_cell's_pressure_from_start_to_top_GPa": 1.23}}, {"cell": 2, "took_the_site_of_a_host_atom": "Ru", "solution_energy_eV": {"r²SCAN": 2.06, "PBEsol": 2.25, "RPBE": 2.11}, "barrier_eV": {"r²SCAN": 2.03, "PBEsol": 2.18, "RPBE": 1.94}, "top_over_the_element_eV": {"r²SCAN": 4.09, "PBEsol": 4.42, "RPBE": 4.05}, "end_over_start_eV": {"r²SCAN": 0.24, "PBEsol": 0.18, "RPBE": 0.34}, "log10_of_the_hop's_rate_per_s": {"100 °C": {"r²SCAN": -14.5, "PBEsol": -16.5, "RPBE": -13.3, "spread": 3.2}, "400 °C": {"r²SCAN": -2.0, "PBEsol": -3.1, "RPBE": -1.4, "spread": 1.7}}, "in_r²SCAN": {"start's_distance_from_the_void_Å": 2.0, "at_the_start": {"neighbours": {"B": {"count": 2, "shortest_Å": 2.62, "mean_Å": 2.63}, "Ru": {"count": 11, "shortest_Å": 2.67, "mean_Å": 2.89}}, "charge_e": 0.72, "volume_Å³": 14.2, "moment_μB": 0.0}, "host_atoms_displaced_over_1_Å_at_the_start": {"B": 2, "Ru": 3}, "rise_in_the_cell's_pressure_on_insertion_GPa": 5.9, "estimated_change_at_a_relaxed_volume_eV": {"solution_energy": -0.43, "barrier": -0.28}, "at_the_top": {"neighbours": {"B": {"count": 1, "shortest_Å": 2.4, "mean_Å": 2.4}, "Ru": {"count": 9, "shortest_Å": 2.67, "mean_Å": 2.86}}, "charge_e": 0.63, "volume_Å³": 15.6, "moment_μB": 0.0, "cell's_moment_μB": 0.6}, "moving_most_across_the_top": "Ru, 3.0 Å from the guest", "at_the_end": {"neighbours": {"B": {"count": 1, "shortest_Å": 2.37, "mean_Å": 2.37}, "Ru": {"count": 8, "shortest_Å": 2.65, "mean_Å": 2.8}}, "charge_e": 0.76, "volume_Å³": 14.6, "moment_μB": 0.0}, "jump_Å": 2.94, "neighbours_left_behind": 9, "other_atoms_that_moved_over_1_Å": ["Ru 2.9", "B 2.1", "Ru 1.4", "Ru 1.4", "B 1.3", "B 1.0"], "band": [[0.0, 0.0], [0.3, 0.54], [0.7, 1.09], [0.7, 0.93], [0.8, 1.09], [1.1, 1.95], [1.4, 2.13], [1.7, 1.77], [2.4, 1.24], [2.8, 0.39], [2.9, 0.15]], "moved_with_spin": false, "rise_in_the_cell's_pressure_from_start_to_top_GPa": 1.64}}, {"cell": 2, "took_the_site_of_a_host_atom": "Ru", "solution_energy_eV": {"r²SCAN": 0.72, "PBEsol": 0.83, "RPBE": 0.95}, "barrier_eV": {"r²SCAN": 3.01, "PBEsol": 3.17, "RPBE": 2.89}, "top_over_the_element_eV": {"r²SCAN": 3.72, "PBEsol": 4.0, "RPBE": 3.84}, "end_over_start_eV": {"r²SCAN": 2.55, "PBEsol": 2.7, "RPBE": 2.55}, "log10_of_the_hop's_rate_per_s": {"100 °C": {"r²SCAN": -27.7, "PBEsol": -29.9, "RPBE": -26.1, "spread": 3.8}, "400 °C": {"r²SCAN": -9.4, "PBEsol": -10.6, "RPBE": -8.5, "spread": 2.1}}, "in_r²SCAN": {"start's_distance_from_the_void_Å": 2.2, "at_the_start": {"neighbours": {"B": {"count": 1, "shortest_Å": 2.59, "mean_Å": 2.59}, "Ru": {"count": 10, "shortest_Å": 2.63, "mean_Å": 2.88}}, "charge_e": 0.71, "volume_Å³": 14.9, "moment_μB": 0.0}, "host_atoms_displaced_over_1_Å_at_the_start": {"B": 5, "Ru": 4}, "rise_in_the_cell's_pressure_on_insertion_GPa": 4.7, "estimated_change_at_a_relaxed_volume_eV": {"solution_energy": -0.27, "barrier": -0.2}, "at_the_top": {"neighbours": {"B": {"count": 2, "shortest_Å": 2.45, "mean_Å": 2.54}, "Ru": {"count": 10, "shortest_Å": 2.51, "mean_Å": 2.79}}, "charge_e": 0.64, "volume_Å³": 13.5, "moment_μB": 0.0}, "moving_most_across_the_top": "the guest", "at_the_end": {"neighbours": {"B": {"count": 1, "shortest_Å": 2.45, "mean_Å": 2.45}, "Ru": {"count": 9, "shortest_Å": 2.56, "mean_Å": 2.73}}, "charge_e": 0.69, "volume_Å³": 13.5, "moment_μB": 0.0}, "jump_Å": 2.07, "neighbours_left_behind": 6, "other_atoms_that_moved_over_1_Å": ["B 2.3", "B 1.9", "Ru 1.6", "B 1.2", "B 1.1"], "band": [[0.0, 0.0], [0.1, 1.19], [0.1, 1.33], [0.2, 1.59], [0.3, 2.07], [0.6, 2.49], [1.0, 2.75], [1.5, 2.88], [1.9, 2.66], [2.0, 2.4], [2.1, 2.46]], "band's_warnings": ["neb_end_point"], "other_bands'_tops_eV": ["3.33", "3.12 (unfinished)", "3.19 (unfinished)"], "proposed_paths_that_gave_no_band": 1, "moved_with_spin": false, "rise_in_the_cell's_pressure_from_start_to_top_GPa": 1.48}}, {"cell": 3, "took_the_site_of_a_host_atom": "Ru", "solution_energy_eV": {"r²SCAN": 1.21, "PBEsol": 1.09, "RPBE": 1.34}, "barrier_eV": {"r²SCAN": 1.34, "PBEsol": 1.6, "RPBE": 1.27}, "top_over_the_element_eV": {"r²SCAN": 2.55, "RPBE": 2.61}, "end_over_start_eV": {"r²SCAN": -0.74, "PBEsol": -0.7, "RPBE": -0.77}, "log10_of_the_hop's_rate_per_s": {"100 °C": {"r²SCAN": -5.2, "PBEsol": -8.8, "RPBE": -4.2, "spread": 4.6}, "400 °C": {"r²SCAN": 3.1, "PBEsol": 1.1, "RPBE": 3.7, "spread": 2.6}}, "in_r²SCAN": {"start's_distance_from_the_void_Å": 2.7, "at_the_start": {"neighbours": {"Ru": {"count": 11, "shortest_Å": 2.53, "mean_Å": 2.79}}, "charge_e": 0.64, "volume_Å³": 13.6, "moment_μB": 0.0, "atoms_near": "Ru -1.94 0.30 -1.59; Ru 2.23 -1.04 0.73; Ru 1.05 1.20 2.09; Ru -1.55 2.06 0.74; Ru 1.01 -2.04 -1.46; B -0.85 2.16 -1.46; Ru -2.52 -0.63 0.89; Ru 2.16 0.31 -1.74; Ru -0.02 -2.62 1.00; Ru 0.90 2.76 -0.36; Ru -1.70 -2.34 -1.06; Ru -0.70 -1.11 2.94; B -1.87 0.59 2.57; Ru 3.05 1.37 0.41; B 0.06 3.05 1.58; Ru 0.11 0.11 -3.45"}, "host_atoms_displaced_over_1_Å_at_the_start": {"Ru": 4}, "rise_in_the_cell's_pressure_on_insertion_GPa": 3.89, "estimated_change_at_a_relaxed_volume_eV": {"solution_energy": -0.21, "barrier": -0.15}, "at_the_top": {"neighbours": {"B": {"count": 1, "shortest_Å": 2.43, "mean_Å": 2.43}, "Ru": {"count": 10, "shortest_Å": 2.52, "mean_Å": 2.77}}, "charge_e": 0.57, "volume_Å³": 13.9, "moment_μB": 0.0, "cell's_moment_μB": 0.7}, "moving_most_across_the_top": "the guest", "at_the_end": {"neighbours": {"B": {"count": 1, "shortest_Å": 2.47, "mean_Å": 2.47}, "Ru": {"count": 10, "shortest_Å": 2.63, "mean_Å": 2.81}}, "charge_e": 0.65, "volume_Å³": 14.3, "moment_μB": 0.0}, "jump_Å": 2.13, "neighbours_left_behind": 4, "other_atoms_that_moved_over_1_Å": ["Ru 2.5", "B 2.2", "B 2.1", "B 1.5", "Ru 1.4", "B 1.3", "B 1.3", "B 1.2", "Ru 1.0", "Ru 1.0"], "band": [[0.0, 0.0], [0.1, 0.43], [0.2, 0.28], [0.2, 0.68], [0.4, 0.96], [1.3, 1.25], [1.5, 1.25], [1.7, 1.05], [2.0, 0.96], [2.0, 0.1], [2.1, -0.89]], "band_ended_unconverged_with_forces_eV_Å": {"at_its_top": 0.094, "largest": 0.078}, "other_bands'_tops_eV": ["1.99 (unfinished)", "2.17 (unfinished)", "2.88 (unfinished)", "3.33 (unfinished)"], "moved_with_spin": false, "rise_in_the_cell's_pressure_from_start_to_top_GPa": 1.25}}, {"cell": 3, "solution_energy_eV": {"PBEsol": 1.18, "RPBE": 1.39}, "barrier_eV": {"PBEsol": 3.08, "RPBE": 2.55}, "top_over_the_element_eV": {"PBEsol": 4.26, "RPBE": 3.94}, "end_over_start_eV": {"PBEsol": 0.24, "RPBE": 0.14}, "log10_of_the_hop's_rate_per_s": {"100 °C": {"r²SCAN": -23.5, "PBEsol": -28.7, "RPBE": -21.5, "spread": 7.2}, "400 °C": {"r²SCAN": -7.0, "PBEsol": -9.9, "RPBE": -5.9, "spread": 4.0}}, "in_r²SCAN": {"start's_distance_from_the_void_Å": 1.2, "at_the_start": {"neighbours": {"B": {"count": 1, "shortest_Å": 2.48, "mean_Å": 2.48}, "Ru": {"count": 11, "shortest_Å": 2.68, "mean_Å": 2.85}}, "charge_e": 0.64, "volume_Å³": 14.3, "moment_μB": 0.0}, "host_atoms_displaced_over_1_Å_at_the_start": {"B": 6, "Ru": 6}, "rise_in_the_cell's_pressure_on_insertion_GPa": 4.14, "estimated_change_at_a_relaxed_volume_eV": {"solution_energy": -0.24, "barrier": -0.33}, "at_the_top": {"neighbours": {"Ru": {"count": 9, "shortest_Å": 2.59, "mean_Å": 2.74}}, "charge_e": 0.62, "volume_Å³": 14.9, "moment_μB": 0.0, "cell's_moment_μB": 0.6}, "moving_most_across_the_top": "Ru, 2.7 Å from the guest", "at_the_end": {"neighbours": {"B": {"count": 1, "shortest_Å": 2.53, "mean_Å": 2.53}, "Ru": {"count": 12, "shortest_Å": 2.64, "mean_Å": 2.85}}, "charge_e": 0.68, "volume_Å³": 13.9, "moment_μB": 0.0}, "jump_Å": 2.82, "neighbours_left_behind": 6, "other_atoms_that_moved_over_1_Å": ["Ru 2.8", "Ru 2.8"], "band": [[0.0, 0.0], [0.2, 0.38], [0.6, 1.0], [1.1, 1.72], [1.4, 2.66], [1.6, 2.1], [2.0, 1.38], [2.5, 0.84], [2.6, 0.67], [2.7, 0.33], [2.8, 0.1]], "other_bands'_tops_eV": ["2.75", "3.13 (unfinished)", "3.20 (unfinished)", "4.23 (unfinished)"], "moved_with_spin": false, "rise_in_the_cell's_pressure_from_start_to_top_GPa": 2.34}}], "run_times": ["a search for paths on the learned potential PET-MAD-S 1.6 (109 atoms): 5,291 s on 16 vCPUs (AMD EPYC).", "r²SCAN relaxations and elastic bands in our DFT code, for a guest in a void, 14 runs (109 atoms): 21 to 216 s each on one H100.", "searches for saddles and their ends with a learned potential, and not DFT, 7 runs (109 atoms): 19 to 121 s each on one shared H100.", "searches for lower electronic states, and single points in r²SCAN, PBEsol and RPBE, in our DFT code, 7 runs (108 to 109 atoms): 31 to 114 s each on one H100.", "a search for paths on the learned potential PET-MAD-S 1.6 (109 atoms): 1,720 s on 4 vCPUs (AMD EPYC).", "r²SCAN relaxation of an element's crystal in our DFT code (1 atoms): 19 s on 8 vCPUs (AMD EPYC).", "PBEsol relaxation of an element's crystal in our DFT code (1 atoms): 16 s on 8 vCPUs (AMD EPYC).", "RPBE relaxation of an element's crystal in our DFT code (1 atoms): 20 s on 8 vCPUs (AMD EPYC).", "searches for lower electronic states, and single points in r²SCAN, PBEsol and RPBE, in our DFT code, 2 runs (108 atoms): 33 to 41 s each on one H200."]}